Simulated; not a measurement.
{"formula": "YNi2Ga5", "space_group": "Immm", "property": "electric field gradients and quadrupole couplings", "method": {"name": "r²SCAN", "program": "our DFT code", "known_error": "In our tests on 74 crystals, 83 quadrupole couplings of various elements lay typically 10% from the measured ones, and within 25% four times in five, though small ones can be far off."}, "notes": ["The gradients are for atoms at rest. Vzz is the tensor's principal value of largest size. A coupling is the size of eQVzz/h, for the isotope's tabulated quadrupole moment Q (Stone, IAEA, INDC(NDS)-0833, 2021). A site's number counts its element's sites in the structure's order.", "The gradient at Ni is less sure than the known error says. In our repeats of gradients over 0.3 × 10²¹ V/m² that passed our other checks, our DFT code's and VASP's sizes differed by over a quarter at 17 of 48 sites of Ni and 12 of 44 of Ir, against 4% of all others."], "caution": "Some of these results are doubtful; see the notes after them.", "structure": {"cell": {"a": 3.882, "b": 6.962, "c": 9.447}, "sites": [["Y", "2a", 0, 0, 0], ["Ni", "4j", 0.5, 0, 0.2577], ["Ga", "2d", 0.5, 0, 0.5], ["Ga", "8l", 0, 0.1928, 0.3459]], "relaxed_in": "r²SCAN", "starting_structure": "a calculated one from the Alexandria database"}, "values": {"sites": {"Y": {"Vzz_1e21_V_per_m2": 7.32, "asymmetry": 0.09}, "Ni": {"Vzz_1e21_V_per_m2": 0.7, "asymmetry": 0.6, "isotope": "61Ni", "quadrupole_coupling_size_MHz": 2.73, "highest_NQR_line_MHz": 1.45}, "Ga1": {"Vzz_1e21_V_per_m2": -12.2, "asymmetry": 0.02, "Vzz_axis": "along c (towards a neighbouring Ni)", "isotope": "69Ga", "quadrupole_coupling_size_MHz": 50.4, "highest_NQR_line_MHz": 25.2}, "Ga2": {"Vzz_1e21_V_per_m2": -5.44, "asymmetry": 0.89, "Vzz_axis": "along b", "isotope": "69Ga", "quadrupole_coupling_size_MHz": 22.5, "highest_NQR_line_MHz": 12.6}}}, "ground_state": {"method": "r²SCAN", "program": "our DFT code", "energy_above_hull_meV_per_atom": 49, "magnetic_order": "none"}, "notes_on_the_results": {"notes": ["By Löwdin's projections, Ga1's p orbital along the axis of Vzz holds 0.87 electrons, and the two across it 0.67 each on average; Ga2's p orbital along the axis of Vzz holds 0.84 electrons, and the two across it 0.73 each on average. These counts move charge from anions to cations, so they compare only between sites with like neighbours, and to about 0.03 electron. In our tests an imbalance of under 0.2 electron followed the gradient poorly.", "At Y and Ni, a coarser mesh of k-points may change the gradient by up to a quarter, or by 0.04 × 10²¹ V/m² where it is small.", "Where the asymmetry is near 1, Vzz's sign and axis say little."]}, "run_times": {"this_property": ["Our DFT code, r²SCAN single point with electric field gradients, 2 runs (8 atoms): 11 s (1,536 k-points) and 25 s (3,600 k-points) on 16 vCPUs (AMD EPYC).", "Our DFT code, r²SCAN single point (8 atoms, 720 k-points): 32 s on 4 vCPUs (AMD EPYC).", "Together these used 12 vCPU-minutes."]}}